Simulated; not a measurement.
{"formula": "Ti10Ga3Sb3", "space_group": "P-62m", "property": "orbital make-up of the electronic states", "method": {"name": "r²SCAN, with Löwdin's projections of the states", "program": "our DFT code", "known_error": "In our tests on 61 crystals, our DFT code and VASP agreed within 0.05 eV on a centre and 1 point on a share nine times in ten, but another choice of orbitals often changes a share by 10 to 60% of itself, and typically moves a centre by 0.1 eV, or by 0.3 for an early metal's d and 0.7 for a metal's p."}, "notes": ["Our DFT code projects the states on free atoms' orbitals, made orthogonal by Löwdin's method, and our own script averages over energy, so counts and shares are approximate.", "A shell's centre is the mean energy of the middle 80% of its filled states, over all its element's atoms, and its marks are the means around their 10% and 90% points. Its count includes its share of the bonds, so a formally empty shell has one too.", "Energies are from the Fermi level, and states are counted down to −17 eV. A shell may have gaps between its marks, so its centre is a mean and needn't be a level. Weight in a distant band can pull a mark far out, and the centre too.", "Densities of states are of both spins, and are converged to about 5%, except beside narrow peaks and in dips. Those at the Fermi level are averaged over about 0.1 eV, so beside a steep edge they take in its tail.", "The rest of the states lies in shells that aren't named, such as most elements' outer s, or in no orbital, as between the atoms. Most metals' empty p shells aren't projected on, so their neighbours' counts and shares take in part of that weight.", "These states are calculated without spin–orbit coupling, which would split Sb 5p."], "structure": {"cell": {"a": 7.812, "c": 5.31}, "sites": [["Ti", "3f", 0.2502, 0, 0], ["Ti", "3g", 0.7601, 0, 0.5], ["Ti", "4h", "1/3", "2/3", 0.2398], ["Ga", "3f", 0.6138, 0, 0], ["Sb", "3g", 0.3971, 0, 0.5]], "relaxed_in": "r²SCAN", "starting_structure": "a calculated one from the Materials Project"}, "values": {"filled_shells": {"Ti 3d": {"electrons_per_atom": 3.0, "centre_eV": -1.47, "lower_mark_eV": -4.5, "upper_mark_eV": -0.3}, "Ga 4s": {"electrons_per_atom": 1.2, "centre_eV": -6.64, "lower_mark_eV": -8.0, "upper_mark_eV": -3.6}, "Ga 4p": {"electrons_per_atom": 2.7, "centre_eV": -2.39, "lower_mark_eV": -6.0, "upper_mark_eV": -1.0}, "Sb 5s": {"electrons_per_atom": 1.5, "centre_eV": -10.63, "lower_mark_eV": -11.4, "upper_mark_eV": -7.0}, "Sb 5p": {"electrons_per_atom": 3.7, "centre_eV": -3.99, "lower_mark_eV": -6.1, "upper_mark_eV": -2.0}}, "states_at_the_fermi_level_per_eV_per_atom": 0.61, "mean_states_per_eV_per_atom_in_ranges_from_the_fermi_level": {"−1.5 to 0 eV": 0.95, "−0.3 to 0 eV": 0.63, "0 to 0.3 eV": 0.81, "0 to 1.5 eV": 0.98}, "shares_at_the_fermi_level_percent": {"Ti 3d": 91, "Ga 4p": 2, "Sb 5p": 2, "the rest": 5}, "states_at_the_fermi_level_per_eV_per_atom_of_its_element": {"Ti 3d": 0.89, "Ga 4s": 0.004, "Ga 4p": 0.076, "Sb 5s": 0.003, "Sb 5p": 0.054}}, "ground_state": {"method": "r²SCAN", "program": "our DFT code", "energy_above_hull_meV_per_atom": 48, "magnetic_order": "none"}, "notes_on_the_results": {"notes": ["Within 1.5 eV of the Fermi level the density of states, per eV and atom and averaged over about 0.1 eV, is highest (1.59) at the upper end of that range. Within 1.5 eV of the Fermi level it is lowest (0.59) at −0.35 eV."]}, "run_times": {"this_property": ["Our DFT code, r²SCAN single point with density of states (16 atoms, 252 k-points, 1,300-point k-mesh for the density of states): 43 s on 16 vCPUs (AMD EPYC)."]}}